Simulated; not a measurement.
{"series": "recombinative desorption, as the reaction changes (crystal: Ge; face: (001)-2×1; cover of the other sites: H; site: neighbouring atoms of two dimers in one row; a guest atom: with one P atom as the first atom's partner in its dimer)", "what_changes": "the reaction", "about": "These values are gathered from the members' own records, and the series may have further members that aren't given here. A pair of members is compared in the methods that have both. The methods disagree on it if two put it in opposite orders, each by more than any stated margin, and it's otherwise too close to tell if one is within that margin. Signs are counted likewise. A percentage is null where the mean size is within the margin. Agreement between methods doesn't show that they're right.", "quantities": [{"quantity": "the largest rise on the whole way from the reactants to the products, any desorption included, in eV", "methods_and_checks": ["Plane-wave PAW DFT on slabs in the DFT code, with no zero-point terms. A learned potential proposed the structures, r²SCAN+rVV10 converged them, and any other method is a single point on those. This sort of step missed our check against measurements. Against 6 measured barriers to the desorption of H₂ from Si, Ge and diamond, and of HCl and HBr from Ge, with zero-point terms added and the lowest of our mechanisms for each, r²SCAN+rVV10 was off by 0.33 eV on average (15% of their mean size), and too high in 4. On the same structures the error was 0.34 eV (15%) in HSE06-D3(BJ), 0.43 eV (19%) in rev-vdW-DF2, 0.49 eV (21%) in RPBE. Of 8 differences over 0.3 eV between those cases, r²SCAN+rVV10 had the right sign in 8, and was off by 0.63 eV (39%) on average. Most of the references rest on desorption peaks with an assumed prefactor, and are uncertain by about 15%. The largest misses, on diamond, are each for one mechanism. RPBE has no dispersion term, so can put a state that dispersion binds, as it does a large adsorbed molecule, far too high. The methods' agreement is therefore also counted without it."], "members": [{"member": "Cl* + H* → HCl(g), at neighbouring atoms of two dimers in one row (Ge–Cl and Ge–H)", "note": "No saddle was found.", "r²SCAN+rVV10": 2.25, "HSE06-D3(BJ)": 2.24, "rev-vdW-DF2": 1.82, "RPBE": 1.54}, {"member": "H* + H* → H₂(g), at neighbouring atoms of two dimers in one row (Ge–H and Ge–H)", "r²SCAN+rVV10": 1.64, "HSE06-D3(BJ)": 1.72, "rev-vdW-DF2": 1.33, "RPBE": 1.39}], "agreement": {"margin": 0.03, "all methods but RPBE": {"on_each_member's_sign": {"agree": 2, "disagree": 0}, "on_each_pair's_order": {"agree": 1, "disagree": 0}}, "all methods": {"on_each_member's_sign": {"agree": 2, "disagree": 0}, "on_each_pair's_order": {"agree": 1, "disagree": 0}}, "HSE06-D3(BJ) against r²SCAN+rVV10": {"on_each_member's_sign": {"agree": 2, "disagree": 0}, "on_each_pair's_order": {"agree": 1, "disagree": 0}, "mean_difference": 0.035, "mean_absolute_difference_as_percent_of_the_mean_size": 2.3, "mean_absolute_difference_in_changes_between_members_as_percent_of_their_mean_size": 14.8}, "rev-vdW-DF2 against r²SCAN+rVV10": {"on_each_member's_sign": {"agree": 2, "disagree": 0}, "on_each_pair's_order": {"agree": 1, "disagree": 0}, "mean_difference": -0.37, "mean_absolute_difference_as_percent_of_the_mean_size": 19.0, "mean_absolute_difference_in_changes_between_members_as_percent_of_their_mean_size": 19.7}, "RPBE against r²SCAN+rVV10": {"on_each_member's_sign": {"agree": 2, "disagree": 0}, "on_each_pair's_order": {"agree": 1, "disagree": 0}, "mean_difference": -0.48, "mean_absolute_difference_as_percent_of_the_mean_size": 24.7, "mean_absolute_difference_in_changes_between_members_as_percent_of_their_mean_size": 75.4}}}, {"quantity": "the reaction energy, in eV", "methods_and_checks": ["Plane-wave PAW DFT on slabs in the DFT code, with no zero-point terms. A learned potential proposed the structures, r²SCAN+rVV10 converged them, and any other method is a single point on those. This sort of step missed our check against measurements. Against 6 measured barriers to the desorption of H₂ from Si, Ge and diamond, and of HCl and HBr from Ge, with zero-point terms added and the lowest of our mechanisms for each, r²SCAN+rVV10 was off by 0.33 eV on average (15% of their mean size), and too high in 4. On the same structures the error was 0.34 eV (15%) in HSE06-D3(BJ), 0.43 eV (19%) in rev-vdW-DF2, 0.49 eV (21%) in RPBE. Of 8 differences over 0.3 eV between those cases, r²SCAN+rVV10 had the right sign in 8, and was off by 0.63 eV (39%) on average. Most of the references rest on desorption peaks with an assumed prefactor, and are uncertain by about 15%. The largest misses, on diamond, are each for one mechanism. RPBE has no dispersion term, so can put a state that dispersion binds, as it does a large adsorbed molecule, far too high. The methods' agreement is therefore also counted without it."], "members": [{"member": "Cl* + H* → HCl(g), at neighbouring atoms of two dimers in one row (Ge–Cl and Ge–H)", "r²SCAN+rVV10": 2.25, "HSE06-D3(BJ)": 2.24, "rev-vdW-DF2": 1.82, "RPBE": 1.54}, {"member": "H* + H* → H₂(g), at neighbouring atoms of two dimers in one row (Ge–H and Ge–H)", "r²SCAN+rVV10": 1.51, "HSE06-D3(BJ)": 1.53, "rev-vdW-DF2": 1.04, "RPBE": 0.94}], "agreement": {"margin": 0.03, "all methods but RPBE": {"on_each_member's_sign": {"agree": 2, "disagree": 0}, "on_each_pair's_order": {"agree": 1, "disagree": 0}}, "all methods": {"on_each_member's_sign": {"agree": 2, "disagree": 0}, "on_each_pair's_order": {"agree": 1, "disagree": 0}}, "HSE06-D3(BJ) against r²SCAN+rVV10": {"on_each_member's_sign": {"agree": 2, "disagree": 0}, "on_each_pair's_order": {"agree": 1, "disagree": 0}, "mean_difference": 0.005, "mean_absolute_difference_as_percent_of_the_mean_size": 0.8, "mean_absolute_difference_in_changes_between_members_as_percent_of_their_mean_size": 4.1}, "rev-vdW-DF2 against r²SCAN+rVV10": {"on_each_member's_sign": {"agree": 2, "disagree": 0}, "on_each_pair's_order": {"agree": 1, "disagree": 0}, "mean_difference": -0.45, "mean_absolute_difference_as_percent_of_the_mean_size": 23.9, "mean_absolute_difference_in_changes_between_members_as_percent_of_their_mean_size": 5.4}, "RPBE against r²SCAN+rVV10": {"on_each_member's_sign": {"agree": 2, "disagree": 0}, "on_each_pair's_order": {"agree": 1, "disagree": 0}, "mean_difference": -0.64, "mean_absolute_difference_as_percent_of_the_mean_size": 34.0, "mean_absolute_difference_in_changes_between_members_as_percent_of_their_mean_size": 18.9}}}]}